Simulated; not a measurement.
{"material": "amorphous Ta₈₄Si₁₆ oxide", "nominal_atomic_percent": {"O": 70.76, "Si": 4.68, "Ta": 24.56}, "how_its_cells_were_made": "The learned potential PET-MAD-S 1.6 cooled 6 melts of about 98 atoms (starting temperature 4100 to 4400 K) at 90 to 98 K/ps, with its pressure corrected to DFT's, to 45% of their starting temperature, and then to 300 K in a few ps. VASP, in r²SCAN+rVV10 without spin, then relaxed each glass's atoms and volume at 0 K. Springs kept the hot anions from pairing. So fast a quench leaves more disorder than a real glass has, and the composition may really crystallise or unmix.", "cell": "Number 5 of 6. One cell's values scatter about the glass's.", "atoms_in_the_cell": {"O": 68, "Si": 4, "Ta": 24}, "structure": {"method": "A learned potential's quench, last relaxed in r²SCAN+rVV10 by our DFT code.", "cubic_cell_side_angstrom": 10.949, "positions_angstrom": {"O": [[7.26, 9.14, 1.65], [6.45, 6.12, 6.08], [1.1, 6.15, 8.46], [7.28, 2.84, 8.82], [8.59, 6.99, 5.18], [0.4, 7.98, 5.09], [10.19, 4.35, 9.4], [5.46, 10.77, 6.95], [6.59, 1.46, 4.78], [0.37, 5.23, 5.99], [1.17, 2.71, 10.19], [9.54, 3.2, 6.48], [2.36, 0.74, 3.41], [5.85, 9.56, 4.69], [6.46, 4.11, 4.11], [4.06, 1.47, 10.93], [8.69, 7.23, 0.2], [9.42, 1.18, 0.26], [2.02, 3.66, 7.95], [4.59, 6.1, 8.68], [10.33, 2.19, 3.87], [4.21, 5.27, 1.55], [9.3, 4.66, 4.18], [4.45, 8.24, 7.38], [2.68, 6.37, 6.38], [2.65, 0.66, 7.15], [8.2, 0.7, 2.33], [4.59, 2.2, 8.43], [5.73, 10.36, 0.27], [0.79, 4.57, 3.4], [4.0, 1.9, 5.41], [3.94, 9.03, 3.0], [2.57, 5.12, 10.54], [0.86, 1.07, 1.2], [8.01, 0.18, 7.14], [1.01, 10.7, 9.5], [9.97, 9.77, 8.22], [0.45, 10.57, 5.37], [9.45, 9.73, 0.59], [10.56, 10.57, 3.03], [1.43, 2.46, 5.61], [6.82, 1.67, 0.27], [4.61, 1.89, 2.59], [3.43, 7.61, 0.14], [5.4, 4.21, 10.51], [8.19, 5.23, 7.88], [9.99, 3.29, 1.54], [1.5, 8.77, 7.67], [8.52, 9.83, 4.9], [3.89, 10.25, 9.34], [0.27, 8.23, 9.99], [6.49, 6.94, 3.24], [7.82, 10.46, 9.65], [3.12, 10.38, 0.96], [9.64, 8.04, 2.74], [10.01, 7.23, 7.36], [0.99, 8.82, 1.64], [2.39, 3.21, 1.71], [9.97, 1.82, 8.69], [7.64, 8.59, 7.74], [8.26, 5.65, 2.26], [10.91, 6.1, 1.1], [4.43, 7.35, 4.99], [4.38, 4.32, 6.63], [3.31, 9.83, 5.43], [2.4, 6.76, 2.69], [3.76, 4.16, 4.04], [5.96, 6.86, 0.25]], "Si": [[0.47, 9.32, 8.81], [4.27, 10.77, 10.81], [4.38, 8.88, 4.54], [8.38, 10.0, 8.24]], "Ta": [[2.75, 8.33, 1.71], [5.16, 2.69, 4.12], [10.13, 4.92, 2.3], [3.45, 2.79, 7.1], [10.12, 9.16, 4.17], [9.99, 1.27, 2.25], [4.56, 6.38, 6.69], [1.95, 0.58, 5.29], [0.93, 6.98, 6.67], [6.96, 10.79, 5.59], [2.81, 4.86, 2.65], [10.82, 3.65, 5.12], [10.33, 8.12, 0.72], [8.98, 3.47, 8.26], [0.06, 1.25, 10.14], [7.49, 5.7, 4.18], [2.74, 1.38, 1.68], [5.77, 2.53, 9.98], [4.36, 5.94, 10.56], [1.2, 4.57, 9.39], [7.66, 10.79, 0.6], [3.88, 10.0, 7.47], [8.24, 6.91, 7.04], [7.28, 7.32, 1.45]]}}, "density": {"method": "The volume that VASP's r²SCAN+rVV10 gave after the learned potential's quench.", "known_error": "It was 4% from the measured density (root mean square) in 45 oxide glasses and dense films.", "g_per_cm3": 7.01}, "thermal_conductivity": {"method": "Calculated by the harmonic theory of Allen and Feldman, in r²SCAN+rVV10 without spin, by our plane-wave PAW DFT code. That relaxed the cell's atoms again at its volume, to 0.003 eV/Å, and found its force constants by perturbation theory, at 500 eV and Γ. They were interpolated to 4×4×4 wavevectors, with the long-ranged forces of the Born charges. A mode's diffusivity sums its couplings to the others by the heat flux, and we gave that sum's delta function a Gaussian's standard deviation of 1.2 meV, which is four spacings of the lower half of the modes. The modes have Bose–Einstein statistics, and the structure is frozen at every temperature. Anharmonicity, the long free paths of sound waves, any electrons' heat and a film's interfaces are left out.", "known_error": "It usually reads low, and it failed its check on films. For about 55 bulk oxide glasses at room temperature, it gave a median 0.8 of the measured value, and 0.65 to 1.1 for eight in ten. About a quarter of those were measured as diffusivities, which we multiplied by our own heat capacities. For 19 oxide and nitride films the median was 0.8 too, but that range was 0.5 to 1.6, and it predicted the changes between one laboratory's films no better than assuming none. In–Zn and In–Ga–Zn oxides read 0.45 to 0.75, and no oxide of Hf or Zr could be checked. Other temperatures are nearly unchecked, and the cold values can be much lower still, as Si₃N₄'s was at 100 K.", "at_300_k_w_per_m_k": 0.682, "along_x_y_and_z_at_300_k_w_per_m_k": [0.707, 0.704, 0.635], "by_temperature_w_per_m_k": {"100 K": 0.355, "150 K": 0.478, "200 K": 0.566, "250 K": 0.632, "300 K": 0.682, "400 K": 0.75, "500 K": 0.792, "600 K": 0.819}}, "dielectric_response": {"method": "Perturbation theory in r²SCAN+rVV10 by our DFT code, on a shifted 2×2×2 mesh, with the ions' part from the harmonic modes at Γ. One soft mode can dominate that part in a cell.", "known_error": "These weren't themselves checked against measurements. In 356 oxide cells both constants were a median 2% above those of a method in VASP, whose static constant erred by about 25% against measured oxides. That one was 1.6 to 1.8 times too high for five of nine films with much La or Zr, and only 0.4 to 0.6 of the four highest measured constants, those of Nb₂O₅, SrTa₂O₆, LaLuO₃ and a bismuth borate.", "electronic_dielectric_constant": 4.13, "static_dielectric_constant": 18.7, "mean_born_charges_e": {"O": -2.43, "Si": 3.94, "Ta": 6.24}}, "run_times": ["r²SCAN+rVV10 relaxation, perturbation theory with a field and Allen–Feldman sums in our DFT code (96 atoms): 561 s on 16 vCPUs (AMD EPYC)."]}